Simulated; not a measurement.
{"formula": "CaYSc2S4", "space_group": "P2/m", "property": "electric field gradients and quadrupole couplings", "method": {"name": "r²SCAN", "program": "dft", "known_error": "In our tests on 74 crystals, 83 quadrupole couplings of various elements lay typically 10% from the measured ones, and within 25% four times in five, though small ones can be far off."}, "notes": ["The gradients are for atoms at rest. Vzz is the tensor's principal value of largest size. A coupling is the size of eQVzz/h, for the isotope's tabulated quadrupole moment Q (Stone, IAEA, INDC(NDS)-0833, 2021). A site's number counts its element's sites in the structure's order."], "caution": "Some of these results are doubtful; see the notes after them.", "values": {"sites": {"Ca": {"Vzz_1e21_V_per_m2": -0.27, "asymmetry": 0.6, "isotope": "43Ca", "quadrupole_coupling_size_MHz": 0.264, "highest_NQR_line_MHz": 0.054}, "Y": {"Vzz_1e21_V_per_m2": -0.48, "asymmetry": 0.07}, "Sc1": {"Vzz_1e21_V_per_m2": 0.12, "asymmetry": 0.18, "Vzz_axis": "at 40° to its shortest bond (to S)", "isotope": "45Sc", "quadrupole_coupling_size_MHz": 0.644, "highest_NQR_line_MHz": 0.138}, "Sc2": {"Vzz_1e21_V_per_m2": -0.17, "asymmetry": 0.38, "Vzz_axis": "at 15° to its shortest bond (to S)", "isotope": "45Sc", "quadrupole_coupling_size_MHz": 0.911, "highest_NQR_line_MHz": 0.192}, "S1": {"Vzz_1e21_V_per_m2": -0.55, "asymmetry": 0.06, "isotope": "33S", "quadrupole_coupling_size_MHz": 0.93, "highest_NQR_line_MHz": 0.465}, "S2": {"Vzz_1e21_V_per_m2": 0.5, "asymmetry": 0.5, "isotope": "33S", "quadrupole_coupling_size_MHz": 0.843, "highest_NQR_line_MHz": 0.438}}}, "structure": {"cell": {"a": 6.61, "b": 3.804, "c": 6.613, "beta": 109.26}, "sites": [["Ca", "1a", 0, 0, 0], ["Y", "1e", 0.5, 0.5, 0], ["Sc", "1f", 0, 0.5, 0.5], ["Sc", "1g", 0.5, 0, 0.5], ["S", "2m", 0.2453, 0, 0.7341], ["S", "2n", 0.2568, 0.5, 0.2669]], "relaxed_in": "r²SCAN", "starting_structure": "a calculated one from the Alexandria database"}, "ground_state": {"method": "r²SCAN", "program": "dft", "energy_above_hull_meV_per_atom": 37, "magnetic_order": "none"}, "notes_on_the_results": {"notes": ["At Sc1, a coarser mesh of k-points changes the gradient by 16%.", "At Sc2, a coarser mesh of k-points changes the gradient by 8%.", "At Ca, Y, S1 and S2, a coarser mesh of k-points may change the gradient by up to a quarter, or by 0.04 × 10²¹ V/m² where it is small."]}, "run_times": {"this_property": ["r²SCAN single point with electric field gradients, 2 runs (8 atoms): 15 s (1,170 k-points) and 29 s (2,496 k-points) on 16 vCPUs (AMD EPYC)."]}}